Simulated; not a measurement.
{"material": "amorphous Sb₂₃As₁₇P₉Se₅₁", "nominal_atomic_percent": {"As": 17.0, "P": 9.0, "Sb": 23.0, "Se": 51.0}, "how_its_cells_were_made": "A learned potential (a NEP) cooled 6 melts of about 100 atoms (starting temperature 1200 K) at 0.7 K/ps, under 0.3 GPa, and another, PET-MAD, annealed them. VASP, in r²SCAN+rVV10 without spin, then relaxed each glass's atoms and volume at 0 K. The melts were cooled under a load, which was chosen to bring six trial glasses near their measured densities. So fast a quench leaves more disorder than a real glass has, and the composition may really crystallise or unmix.", "cell": "Number 5 of 6. One cell's values scatter about the glass's.", "atoms_in_the_cell": {"As": 17, "P": 9, "Sb": 22, "Se": 50}, "structure": {"method": "A learned potential's quench, last relaxed in r²SCAN+rVV10 by our DFT code.", "cubic_cell_side_angstrom": 14.059, "positions_angstrom": {"As": [[5.09, 11.17, 0.5], [5.33, 7.02, 7.16], [2.98, 9.92, 14.02], [8.11, 1.59, 12.74], [11.44, 0.69, 5.93], [6.15, 8.25, 2.22], [2.16, 13.71, 6.39], [2.79, 0.62, 0.79], [4.71, 2.85, 3.89], [10.55, 1.87, 12.29], [11.33, 10.31, 10.06], [9.73, 0.27, 2.63], [10.52, 12.91, 4.51], [4.34, 3.6, 9.32], [3.37, 6.73, 1.57], [8.02, 9.43, 3.32], [3.13, 5.8, 7.1]], "P": [[6.49, 9.23, 0.11], [9.49, 10.34, 1.63], [2.54, 0.36, 3.14], [9.53, 10.13, 8.47], [4.84, 0.51, 3.36], [7.79, 1.11, 3.81], [13.38, 3.28, 11.82], [1.51, 3.29, 12.3], [0.13, 12.42, 6.91]], "Sb": [[8.13, 8.12, 5.77], [2.54, 11.34, 11.73], [2.02, 8.33, 4.28], [1.4, 2.95, 0.8], [8.39, 7.63, 9.54], [10.51, 3.82, 4.59], [0.09, 13.1, 13.42], [12.93, 12.76, 3.34], [7.27, 2.62, 7.05], [11.03, 7.35, 12.3], [0.27, 7.9, 11.18], [2.13, 1.98, 9.03], [6.77, 11.62, 4.19], [10.45, 4.42, 0.21], [12.16, 3.32, 8.05], [6.35, 5.45, 13.65], [5.98, 11.31, 9.1], [7.52, 3.12, 10.61], [11.9, 6.69, 6.38], [10.9, 13.32, 11.82], [3.08, 10.16, 7.81], [13.65, 8.76, 1.17]], "Se": [[2.97, 5.64, 9.49], [12.98, 4.9, 13.32], [8.02, 0.33, 5.94], [12.45, 8.32, 9.29], [2.29, 2.48, 3.97], [6.48, 1.21, 9.13], [4.56, 11.1, 2.88], [1.75, 7.83, 6.93], [11.59, 3.32, 2.31], [0.69, 11.03, 8.57], [11.34, 10.11, 2.85], [7.46, 6.29, 1.81], [6.22, 9.97, 6.22], [5.09, 7.77, 13.11], [13.52, 4.7, 6.09], [2.63, 8.96, 10.52], [4.77, 2.53, 6.27], [8.45, 12.45, 1.6], [2.59, 5.87, 3.73], [3.2, 11.7, 5.65], [13.46, 0.97, 4.69], [5.04, 12.13, 11.51], [2.17, 1.27, 11.54], [10.26, 10.11, 6.41], [8.91, 5.87, 11.85], [13.61, 8.02, 3.84], [13.53, 1.15, 0.78], [6.71, 5.65, 8.56], [1.41, 10.74, 1.59], [13.47, 9.89, 12.49], [10.3, 6.39, 4.26], [10.25, 1.91, 9.91], [5.01, 3.47, 11.6], [1.31, 6.85, 0.25], [6.16, 6.38, 5.02], [13.31, 13.82, 11.04], [10.32, 5.14, 7.87], [9.65, 9.52, 11.7], [7.98, 3.37, 3.96], [13.66, 11.03, 5.26], [5.2, 0.84, 1.12], [11.72, 12.36, 0.04], [13.72, 4.41, 9.86], [4.13, 4.59, 0.88], [7.94, 2.98, 0.58], [12.4, 13.45, 7.83], [10.86, 7.03, 0.84], [3.24, 13.74, 8.52], [6.19, 8.93, 10.07], [8.52, 12.1, 9.04]]}}, "density": {"method": "The volume that VASP's r²SCAN+rVV10 gave after the learned potential's quench.", "known_error": "It was about 4% under the measured density in 32 chalcogenide glasses and films.", "g_per_cm3": 4.89}, "thermal_conductivity": {"method": "Calculated by the harmonic theory of Allen and Feldman, in r²SCAN+rVV10 without spin, by our plane-wave PAW DFT code. That relaxed the cell's atoms again at its volume, to 0.003 eV/Å, and found its force constants by perturbation theory, at 300 eV and Γ. They were interpolated to 4×4×4 wavevectors. The long-ranged forces of the Born charges are left out in this cell, where the filled and empty levels at that k-point, which may be a defect's, lie within 0.5 eV, and the levels there are smeared by 0.05 eV. A mode's diffusivity sums its couplings to the others by the heat flux, and we gave that sum's delta function a Gaussian's standard deviation of 0.37 meV, which is four spacings of the lower half of the modes. The modes have Bose–Einstein statistics, and the structure is frozen at every temperature. Anharmonicity, the long free paths of sound waves, any electrons' heat and a film's interfaces are left out.", "known_error": "It usually reads low, and it failed its check on changes. For about 35 chalcogenide glasses and films at room temperature, it gave a median of about 0.75 of the measured value, and 0.6 to 1.15 for eight in ten. Most bulk selenides read about 0.7, as did Ge₂Sb₂Te₅, the best-measured film, while one laboratory's films and two Te-rich glasses mostly read high. It followed the changes among bulk Ge–Ga–Se glasses, but among like tellurides it did worse than assuming none. Other temperatures are unchecked, and many such glasses soften or crystallise below 600 K.", "at_300_k_w_per_m_k": 0.163, "along_x_y_and_z_at_300_k_w_per_m_k": [0.18, 0.133, 0.175], "by_temperature_w_per_m_k": {"100 K": 0.15, "150 K": 0.158, "200 K": 0.161, "250 K": 0.162, "300 K": 0.163, "400 K": 0.164, "500 K": 0.164, "600 K": 0.164}}, "run_times": ["r²SCAN+rVV10 relaxation, perturbation theory and Allen–Feldman sums in our DFT code (98 atoms): 778 s on 16 vCPUs (AMD EPYC)."]}